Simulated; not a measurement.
{"material": "P6₃/mmc Ti₂AlC(0001) on Pnma Cr₃C(010)", "family": "joints between two conductors", "design": {"substrate": "Cr3C", "film": "Ti2AlC", "fit": 1}, "method": "One abrupt interface between two stoichiometric slabs in vacuum, at 0 K, with the film strained to the substrate. Indices are on the axes of each space group's standard setting. Each crystal was relaxed beforehand in r²SCAN+rVV10 in VASP. The learned potential PET-MAD ranked its faces and endings, and with D3 chose the arrangement, and but for magnetic metals and some other magnets set the film's thinning and inner displacements and each slab's far face, which DFT holds as they are. r²SCAN+rVV10 in our DFT code (PAW, 480 eV, dipole correction) relaxed up to 6 Å on each side of the interface, and the same atoms of each slab alone, for up to three pairs of endings. The values are those of the pair with the highest work of separation less the cost of its two cuts, which is the potential's less what the bare slabs gain in DFT.", "check_against_measurements": {"summary": "The works were compared with published values for 30 pairs. The 6 pairs of solid elements, whose values rest on estimated surface energies, were 0.27 J/m² off (root mean square), but the 24 of a metal on a carbide, nitride or boride, mostly measured as liquid drops and then raised by 28% (the median by which the solid metals' calculated surface energies exceed their liquids' measured surface tensions), were 1.3 J/m² too high on average, and their differences hardly beat predicting none (1.15 against 1.26 J/m²). The work functions of 41 faces, nearly all of elements, were 0.31 eV off, and 0.11 eV too low on average. Works between other compounds, and the distance, are unchecked. About a fifth of the library was added after this comparison: most of its magnets, ordered alloys and semimetals, every crystal of over 24 atoms, and those with Pr, Nd or a noble gas.", "properties": {"work of separation": {"bar": "missed, with an error in a change of 1.18 J/m², against a bar of 0.45 and 1.44 for predicting no change", "least_change_taken_as_resolved": "1.45 J/m²"}, "contact potential": {"bar": "missed, with an error in a change of 0.41 eV, against a bar of 0.30 and 0.82 for predicting no change", "least_change_taken_as_resolved": "0.45 eV"}}}, "warnings": ["Nothing tests how far the two crystals would react in time, or whether this interface could be grown. Other faces, endings or oxygen contents can give very different values."], "substrate": {"formula": "Cr3C", "space_group": "Pnma", "lattice_lengths_A": [5.187, 6.558, 4.47], "face": "(010)", "cells_in_the_ending": 1, "outer_planes_before_relaxing": "Cr₂, Cr₂ at 0.7 Å, Cr₂C₂ at 2.0 Å", "on_the_relaxed_bare_face": "each element's outermost atom lies at a depth of 0.0 Å for Cr and 1.9 Å for C", "bare_work_function_eV": 4.73}, "film": {"formula": "Ti2AlC", "space_group": "P6_3/mmc", "lattice_lengths_A": [3.052, 3.052, 13.682], "face": "(0001)", "cells_in_the_ending": 1, "outer_planes_before_relaxing": "Ti, C at 1.1 Å, Ti at 2.3 Å", "on_the_relaxed_bare_face": "each element's outermost atom lies at a depth of 0.0 Å for Ti, 1.1 Å for C and 4.6 Å for Al", "note": "The lattice lengths are the unstrained crystal's, and the bare levels the strained film's.", "bare_work_function_eV": 4.77}, "fit": "6 cells of Ti₂AlC(0001) on 2 of Cr₃C(010), with [1-100] along [100], in 46.4 Å² and 112 atoms; the film is strained by −1.9% and −2.4% in the plane and +1.2% along its normal", "values": {"work_of_separation_J_per_m2": 5.64, "shortest_distance_across_A": 2.5, "contact_potential_eV": 0.05}, "standard_errors": {}, "definitions": {"work_of_separation_J_per_m2": "The energy to part the interface into two relaxed slabs, with the film still strained.", "shortest_distance_across_A": "The shortest distance between an atom of the substrate and one of the film.", "contact_potential_eV": "The film's work function less the substrate's, on the bare faces that join."}, "search": ["the learned potential PET-MAD, with D3's dispersion, relaxed 96 placings of 6 pairs of endings, and has a work of separation of 5.93 J/m² for this one", "Cr₃C ends, before relaxing and in one cell of its face, in Cr₂, Cr₂ at 0.7 Å, Cr₂C₂ at 2.0 Å", "Ti₂AlC ends, before relaxing and in one cell of its face, in Ti, C at 1.1 Å, Ti at 2.3 Å"], "other_endings": ["in the same DFT with Cr₃C ending in Cr₂C₂, Cr₂ at 1.3 Å, Cr₂ at 2.0 Å, which ranks 0.54 J/m² behind: contact potential +0.78 eV and work of separation 5.14 J/m², with a bare work function of 4.00 eV for Cr₃C and Ti–C nearest across (its joined cell's furthest atom, of Cr, moved 0.69 Å)", "in the same DFT with Cr₃C ending in Cr₂, Cr₂C₂ at 1.3 Å, Cr₂ at 2.6 Å, which ranks 1.05 J/m² behind: contact potential +0.48 eV and work of separation 4.87 J/m², with a bare work function of 4.29 eV for Cr₃C and Ti–Cr nearest across (its joined cell's furthest atom, of Cr, moved 0.60 Å)"], "bonding": "shortest distance across 2.50 Å (Ti–Cr, the film's atom first); contacts within 1.17 times their covalent radii and 0.7 Å of both atoms' shortest: Ti–Cr 43.1 per nm² at 2.50–3.24 Å", "structure": {"cell_A": [[0.0, 5.187, 0.0], [-8.94, 0.0, 0.0], [0.0, 0.0, 38.4]], "symbols": "Cr Cr C C Cr Cr Cr Cr Cr Cr C C Cr Cr Cr Cr Cr Cr C C Cr Cr Cr Cr Cr Cr C C Cr Cr Cr Cr Cr Cr C C Cr Cr Cr Cr Cr Cr C C Cr Cr Cr Cr Cr Cr C C Cr Cr Cr Cr Cr Cr C C Cr Cr Cr Cr Al Ti C Ti Al Ti C Ti Al Ti C Ti Al Ti C Ti Al Ti C Ti Al Ti C Ti Al Ti C Ti Al Ti C Ti Al Ti C Ti Al Ti C Ti Al Ti C Ti Al Ti C Ti", "substrate_atoms": 64, "positions_from_the_learned_potential_A": [[-0.65, 5.1, 6.66], [-1.59, 2.51, 6.66], [-4.28, 3.29, 6.68], [-2.43, 0.69, 6.69], [-3.78, 1.66, 7.67], [-2.92, 4.25, 7.67], [-0.71, 3.51, 8.56], [-1.52, 0.91, 8.55], [-3.76, 0.16, 9.75], [-2.94, 2.75, 9.75], [-0.29, 1.93, 9.79], [-1.94, 4.52, 9.79], [-1.52, 0.9, 11.06], [-0.71, 3.5, 11.06], [-2.95, 4.28, 11.79], [-3.76, 1.69, 11.79], [-0.69, 5.06, 13.06], [-1.55, 2.46, 13.06], [-4.15, 3.25, 13.06], [-2.55, 0.65, 13.06], [-3.79, 1.68, 14.29], [-2.91, 4.27, 14.3], [-0.68, 3.55, 15.12], [-1.55, 0.96, 15.12], [-3.84, 0.15, 16.28], [-2.97, 2.75, 16.3], [-0.31, 1.98, 16.33], [-1.92, 4.58, 16.33], [-1.65, 1.06, 17.67], [-0.58, 3.64, 17.67], [-2.78, 3.97, 18.17], [-3.89, 1.29, 18.19], [-5.12, 5.1, 6.66], [-6.06, 2.51, 6.66], [-8.75, 3.29, 6.68], [-6.9, 0.69, 6.69], [-8.25, 1.66, 7.67], [-7.39, 4.25, 7.67], [-5.18, 3.51, 8.56], [-5.99, 0.91, 8.55], [-8.23, 0.16, 9.75], [-7.41, 2.75, 9.75], [-4.76, 1.93, 9.79], [-6.41, 4.52, 9.79], [-5.99, 0.9, 11.06], [-5.18, 3.5, 11.06], [-7.42, 4.28, 11.79], [-8.23, 1.69, 11.79], [-5.16, 5.06, 13.06], [-6.02, 2.46, 13.06], [-8.62, 3.25, 13.06], [-7.02, 0.65, 13.06], [-8.26, 1.68, 14.3], [-7.38, 4.27, 14.29], [-5.16, 3.52, 15.1], [-6.02, 0.93, 15.09], [-8.21, 0.15, 16.3], [-7.33, 2.74, 16.28], [-4.9, 1.99, 16.39], [-6.28, 4.58, 16.39], [-6.15, 0.96, 17.79], [-5.03, 3.56, 17.79], [-7.28, 3.88, 18.19], [-8.39, 1.37, 18.17], [-0.36, 0.82, 31.74], [-1.86, 5.14, 29.49], [-0.37, 4.28, 28.31], [-0.37, 0.82, 27.15], [-1.86, 5.14, 24.88], [-0.36, 0.83, 22.61], [-0.37, 4.29, 21.46], [-1.86, 0.01, 20.23], [-3.34, 0.82, 31.74], [-4.84, 5.14, 29.49], [-3.35, 4.28, 28.31], [-3.35, 0.82, 27.15], [-4.84, 5.14, 24.88], [-3.35, 0.81, 22.6], [-3.35, 4.29, 21.46], [-4.85, 5.09, 20.21], [-1.85, 3.41, 31.74], [-3.35, 2.55, 29.49], [-1.86, 1.68, 28.31], [-1.86, 3.41, 27.15], [-3.35, 2.55, 24.88], [-1.86, 3.43, 22.61], [-1.85, 1.7, 21.46], [-3.35, 2.55, 20.29], [-6.32, 0.82, 31.74], [-7.82, 5.14, 29.49], [-6.33, 4.28, 28.31], [-6.33, 0.82, 27.15], [-7.82, 5.14, 24.88], [-6.32, 0.81, 22.6], [-6.32, 4.25, 21.46], [-7.81, 5.15, 20.3], [-4.83, 3.41, 31.74], [-6.33, 2.55, 29.49], [-4.84, 1.68, 28.31], [-4.84, 3.41, 27.15], [-6.33, 2.55, 24.88], [-4.84, 3.4, 22.6], [-4.84, 1.66, 21.46], [-6.31, 2.5, 20.21], [-7.81, 3.41, 31.74], [-0.37, 2.55, 29.49], [-7.82, 1.68, 28.31], [-7.82, 3.41, 27.15], [-0.37, 2.55, 24.88], [-7.82, 3.41, 22.61], [-7.81, 1.7, 21.46], [-0.36, 2.6, 20.23]], "relaxed_positions_A": [[-0.65, 5.1, 6.66], [-1.59, 2.51, 6.66], [-4.28, 3.29, 6.68], [-2.43, 0.69, 6.69], [-3.78, 1.66, 7.67], [-2.92, 4.25, 7.67], [-0.71, 3.51, 8.56], [-1.52, 0.91, 8.55], [-3.76, 0.16, 9.75], [-2.94, 2.75, 9.75], [-0.29, 1.93, 9.79], [-1.94, 4.52, 9.79], [-1.52, 0.9, 11.06], [-0.71, 3.5, 11.06], [-2.95, 4.28, 11.79], [-3.76, 1.69, 11.79], [-0.69, 5.06, 13.06], [-1.55, 2.46, 13.06], [-4.15, 3.25, 13.06], [-2.55, 0.65, 13.06], [-3.77, 1.67, 14.31], [-2.93, 4.27, 14.31], [-0.69, 3.55, 15.11], [-1.54, 0.96, 15.11], [-3.85, 0.15, 16.3], [-2.97, 2.75, 16.32], [-0.28, 1.98, 16.3], [-1.95, 4.58, 16.3], [-1.64, 1.06, 17.67], [-0.59, 3.66, 17.67], [-2.77, 3.95, 18.19], [-3.9, 1.28, 18.21], [-5.12, 5.1, 6.66], [-6.06, 2.51, 6.66], [-8.75, 3.29, 6.68], [-6.9, 0.69, 6.69], [-8.25, 1.66, 7.67], [-7.39, 4.25, 7.67], [-5.18, 3.51, 8.56], [-5.99, 0.91, 8.55], [-8.23, 0.16, 9.75], [-7.41, 2.75, 9.75], [-4.76, 1.93, 9.79], [-6.41, 4.52, 9.79], [-5.99, 0.9, 11.06], [-5.18, 3.5, 11.06], [-7.42, 4.28, 11.79], [-8.23, 1.69, 11.79], [-5.16, 5.06, 13.06], [-6.02, 2.46, 13.06], [-8.62, 3.25, 13.06], [-7.02, 0.65, 13.06], [-8.25, 1.68, 14.31], [-7.4, 4.27, 14.3], [-5.17, 3.52, 15.09], [-6.0, 0.93, 15.09], [-8.2, 0.16, 16.32], [-7.32, 2.74, 16.3], [-4.88, 1.99, 16.38], [-6.3, 4.58, 16.38], [-6.12, 0.96, 17.76], [-5.05, 3.56, 17.76], [-7.27, 3.88, 18.21], [-8.4, 1.35, 18.19], [-0.36, 0.79, 31.78], [-1.86, 5.12, 29.53], [-0.37, 4.25, 28.35], [-0.37, 0.79, 27.18], [-1.86, 5.11, 24.92], [-0.37, 0.81, 22.63], [-0.37, 4.27, 21.48], [-1.85, -0.02, 20.23], [-3.34, 0.79, 31.78], [-4.84, 5.12, 29.53], [-3.35, 4.25, 28.35], [-3.35, 0.79, 27.18], [-4.84, 5.11, 24.92], [-3.35, 0.8, 22.63], [-3.35, 4.27, 21.48], [-4.85, 5.07, 20.22], [-1.85, 3.39, 31.78], [-3.35, 2.52, 29.53], [-1.86, 1.66, 28.35], [-1.86, 3.39, 27.18], [-3.35, 2.52, 24.92], [-1.86, 3.41, 22.63], [-1.85, 1.68, 21.48], [-3.35, 2.52, 20.3], [-6.32, 0.79, 31.78], [-7.82, 5.12, 29.53], [-6.33, 4.25, 28.35], [-6.33, 0.79, 27.18], [-7.82, 5.11, 24.92], [-6.32, 0.79, 22.62], [-6.32, 4.24, 21.48], [-7.82, 5.12, 20.31], [-4.83, 3.39, 31.78], [-6.33, 2.52, 29.53], [-4.84, 1.66, 28.35], [-4.84, 3.39, 27.18], [-6.33, 2.52, 24.92], [-4.84, 3.39, 22.62], [-4.84, 1.65, 21.48], [-6.32, 2.48, 20.22], [-7.81, 3.39, 31.78], [-0.37, 2.52, 29.53], [-7.82, 1.66, 28.35], [-7.82, 3.39, 27.18], [-0.37, 2.52, 24.92], [-7.81, 3.39, 22.63], [-7.82, 1.68, 21.49], [-0.37, 2.57, 20.23]], "largest_force_eV_per_A": 0.033}, "run_times": ["structure search with the learned potential PET-MAD and D3 (112 atoms): 322 s on 16 vCPUs (AMD EPYC).", "r²SCAN+rVV10 relaxation of a slab in our DFT code, 7 runs (48 to 112 atoms): 57 to 794 s each on 16 vCPUs (AMD EPYC, Intel Xeon).", "r²SCAN+rVV10 single point of a slab in our DFT code, 7 runs (48 to 112 atoms): 47 to 265 s each on 16 vCPUs (AMD EPYC)."]}